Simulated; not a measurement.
{"formula": "Al17O21N3", "space_group": "P1", "property": "Bader charges", "method": {"name": "r²SCAN, with Bader's analysis of the density", "program": "our DFT code", "known_error": "In our tests on over 100 crystals, our DFT code's and VASP's mean charges of an element differed by 0.01 e in the median, and by about 0.3 e at most, in perchlorates, where our DFT code's match a calculation with all the electrons."}, "notes": ["Sites are numbered by element in the order of the structure's list, and are given only where an element's atoms differ by 0.05 e or more.", "A Bader charge is not an oxidation state: in a salt it's usually smaller, and in an alloy it also counts how the atoms share the space.", "Our own script averages the atoms' charges, and gives any maximum of the density on a bond between two like atoms of a non-metal or metalloid to those atoms.", "The remaining notes are on the crystal's structure and ground state.", "The gap in r²SCAN is typically 20 to 30% too narrow, by our tests."], "values": {"mean_charges_e": {"Al": 2.57, "O": -1.73, "N": -2.43}, "charges_of_unlike_sites_e": {"Al1": 2.57, "Al2": 2.59, "Al3": 2.56, "Al4": 2.56, "Al5": 2.59, "Al6": 2.54, "Al7": 2.59, "Al8": 2.58, "Al9": 2.56, "Al10": 2.56, "Al11": 2.54, "Al12": 2.58, "Al13": 2.59, "Al14": 2.54, "Al15": 2.58, "Al16": 2.58, "Al17": 2.57}, "mean_basin_volumes_Å3": {"Al": 3.4, "O": 13.1, "N": 14.7}}, "structure": {"cell": {"a": 5.656, "b": 7.923, "c": 9.643, "alpha": 66.24, "beta": 73, "gamma": 89.6}, "sites": [["Al", "1a", 0, 0, 0], ["Al", "1a", 0.0035, 0.9971, 0.5058], ["Al", "1a", 0.0824, 0.7012, 0.8335], ["Al", "1a", 0.1705, 0.1707, 0.6706], ["Al", "1a", 0.1809, 0.6571, 0.1637], ["Al", "1a", 0.2632, 0.6252, 0.5082], ["Al", "1a", 0.3358, 0.3366, 0.8489], ["Al", "1a", 0.3517, 0.3309, 0.3306], ["Al", "1a", 0.419, 0.0327, 0.1677], ["Al", "1a", 0.5026, 0.9963, 0.5072], ["Al", "1a", 0.5951, 0.9652, 0.8413], ["Al", "1a", 0.6521, 0.6619, 0.6833], ["Al", "1a", 0.6692, 0.6589, 0.1627], ["Al", "1a", 0.744, 0.3687, 0.505], ["Al", "1a", 0.8243, 0.3295, 0.8465], ["Al", "1a", 0.8287, 0.8228, 0.3447], ["Al", "1a", 0.9233, 0.294, 0.1779], ["O", "1a", 0.0096, 0.2475, 0.0021], ["O", "1a", 0.0145, 0.2391, 0.5029], ["O", "1a", 0.1456, 0.904, 0.1723], ["O", "1a", 0.1682, 0.4164, 0.1891], ["O", "1a", 0.1678, 0.4046, 0.6833], ["O", "1a", 0.1694, 0.9242, 0.6612], ["O", "1a", 0.3206, 0.089, 0.843], ["O", "1a", 0.3272, 0.0814, 0.3427], ["O", "1a", 0.338, 0.5754, 0.8327], ["O", "1a", 0.3429, 0.5828, 0.3256], ["O", "1a", 0.4944, 0.7577, 0.0202], ["O", "1a", 0.504, 0.2407, 0.9958], ["O", "1a", 0.6619, 0.4175, 0.6837], ["O", "1a", 0.6679, 0.4205, 0.1813], ["O", "1a", 0.6804, 0.9111, 0.6662], ["O", "1a", 0.6897, 0.9046, 0.1726], ["O", "1a", 0.8415, 0.0676, 0.3468], ["O", "1a", 0.8399, 0.5764, 0.8219], ["O", "1a", 0.8477, 0.5951, 0.326], ["O", "1a", 0.9982, 0.7589, 0.5003], ["O", "1a", 1.0001, 0.7455, 0.0138], ["N", "1a", 0.4823, 0.2355, 0.5063], ["N", "1a", 0.5239, 0.7585, 0.506], ["N", "1a", 0.8615, 0.0944, 0.8359]], "relaxed_in": "r²SCAN", "starting_structure": "a calculated one from the Materials Project"}, "ground_state": {"method": "r²SCAN", "program": "our DFT code", "energy_above_hull_meV_per_atom": 52, "magnetic_order": "none"}, "run_times": {"this_property": ["Our DFT code, r²SCAN single point with Bader charges (41 atoms, 112 k-points): 33 s on 16 vCPUs (AMD EPYC)."]}}